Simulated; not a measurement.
{"formula": "Sr2Pt4Bi3Sb", "space_group": "P-4m2", "property": "electric field gradients and quadrupole couplings", "method": {"name": "r²SCAN+rVV10", "program": "dft", "known_error": "These runs use's own PAW data, which differ from the ground state's."}, "notes": ["Spin–orbit coupling is left out, which can move the gradients at and beside Pt, Bi and Sb. In our tests it moved some heavy elements' by next to nothing, and Bi's in Bi₂Se₃ by over half."], "values": {"sites": {"Sr": {"Vzz_1e21_V_per_m2": -0.4, "asymmetry": 0.48, "isotope": "87Sr", "quadrupole_coupling_size_MHz": 2.97, "highest_NQR_line_MHz": 0.485}, "Pt1": {"Vzz_1e21_V_per_m2": -0.53, "asymmetry": 0.0}, "Pt2": {"Vzz_1e21_V_per_m2": -2.51, "asymmetry": 0.0}, "Pt3": {"Vzz_1e21_V_per_m2": -2.42, "asymmetry": 0.27}, "Bi1": {"Vzz_1e21_V_per_m2": -35.4, "asymmetry": 0.0, "Vzz_axis": "along c", "isotope": "209Bi", "quadrupole_coupling_size_MHz": 361, "highest_NQR_line_MHz": 60.2}, "Bi2": {"Vzz_1e21_V_per_m2": -2.85, "asymmetry": 0.34, "Vzz_axis": "at right angles to c", "isotope": "209Bi", "quadrupole_coupling_size_MHz": 29.1, "highest_NQR_line_MHz": 4.8}, "Sb": {"Vzz_1e21_V_per_m2": -9.82, "asymmetry": 0.0, "isotope": "121Sb", "quadrupole_coupling_size_MHz": 129, "highest_NQR_line_MHz": 38.7}}}, "structure": {"cell": {"a": 4.847, "c": 10.555}, "sites": [["Sr", "2g", 0, 0.5, 0.2388], ["Pt", "1a", 0, 0, 0], ["Pt", "1b", 0.5, 0.5, 0], ["Pt", "2g", 0, 0.5, 0.6184], ["Bi", "1c", 0.5, 0.5, 0.5], ["Bi", "2g", 0, 0.5, 0.8746], ["Sb", "1d", 0, 0, 0.5]], "relaxed_in": "r²SCAN+rVV10", "starting_structure": "a calculated one from the Alexandria database"}, "ground_state": {"method": "r²SCAN+rVV10", "program": "dft", "energy_above_hull_meV_per_atom": 65, "magnetic_order": "none"}, "notes_on_the_results": {"notes": ["The gradients are for atoms at rest. Vzz is the tensor's principal value of largest size. A coupling is the size of eQVzz/h, for the isotope's tabulated quadrupole moment Q (Stone, IAEA, INDC(NDS)-0833, 2021, and for Bi arXiv:2503.19488). A site's number counts its element's sites in the structure's order.", "By Löwdin's projections in the DFT code, Bi1's p orbital along the axis of Vzz holds 1.22 electrons, and the two across it 1.00 each on average; Bi2's p orbital along the axis of Vzz holds 1.14 electrons, and the two across it 1.11 each on average. These counts move charge from anions to cations, so they compare only between sites with like neighbours, and to about 0.03 electron. In our tests such counts followed large changes of a gradient, but not always those of about 10%.", "The gradient at Pt1, Pt2 and Pt3 is what is left of large parts that cancel.", "At Sr, Pt1, Pt2, Pt3 and Sb, a coarser mesh of k-points may change the gradient by up to a quarter, or by 0.04 × 10²¹ V/m² where it is small.", "We haven't compared a gradient at Pt1, Pt2 and Pt3 with measurement, so the known error doesn't cover it."]}, "run_times": {"this_property": ["r²SCAN+rVV10 single point with electric field gradients (10 atoms, 1,620 k-points): 85 s on 4 vCPUs (Intel Xeon).", "r²SCAN+rVV10 single point with electric field gradients on a coarser k-mesh as a check (10 atoms, 726 k-points): 44 s on 4 vCPUs (Intel Xeon).", "r²SCAN+rVV10 single point (10 atoms, 384 k-points): 55 s on 4 vCPUs (AMD EPYC).", "Together these used 12 vCPU-minutes."]}}